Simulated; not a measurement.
{"series": "XPS lines: the O vacancy in a stack of amorphous HfO₂ on amorphous InGaZnO₄, by its depth at interface 2, amorphous InGaZnO₄ over amorphous HfO₂", "what_changes": "its depth. The atom with the hole differs too, as each member says", "about": "These values are gathered from the members' own records, and the series may have further members that aren't given here. A pair of members is compared in the methods that have both. The methods disagree on it if two put it in opposite orders, each by more than any stated margin, and it's otherwise too close to tell if one is within that margin. Signs are counted likewise. A percentage is null where the mean size is within the margin. Agreement between methods doesn't show that they're right.", "quantities": [{"quantity": "the change that the defect makes in an atom's Hf 4f binding energy, in eV, with the defect in charge +2", "methods_and_checks": ["XPS binding energies by ΔSCF in VASP 6.6.1, with plane waves to 420 eV and PAW potentials, in the screened hybrid HSE06, the meta-GGA r²SCAN and the GGA PBEsol, each self-consistent. A binding energy is the total energy with one core electron taken from one atom, less the ground state's, with the atoms held. The valence electrons relax about the hole. The hole is spherical and has no spin, and the other core electrons are frozen, so there are no multiplets, spin–orbit splittings, satellites or widths. The structures were relaxed beforehand in our DFT code's HSE06. The runs have the one k-point (¼, ¼, ¼). The electron leaves the cell, and the hole's periodic images are removed by this study's own solution of Komsa and Pasquarello's model, with the layers' calculated optical permittivities. That leaves a lone hole at its nearest interface, with the thick layer on each side going on for ever, and with any layer of under 8.5 Å between them as it is. No layer has free carriers. The defect has the lowest form that a search found near its site, from starts that were built by rule or proposed by learned potentials. It's named as it was built, and its bonds show what it became. Only a few of the added and near atoms have a hole. Most near ones were picked for a bond to an added atom or for the largest change of their potential in our DFT code, so they aren't typical. Each charge has the spin that a search for lower electronic states found in our DFT code, and keeps it with the hole. Of the charges that stayed at the defect, those given are up to three that HSE06 has lowest as the Fermi level crosses the upper half of the gap of amorphous InGaZnO₄, with the one at its top, and the neutral one of a bare O vacancy. None under −4 was tried, and those over +4 only for some impurities and added protons. The defect's own images are removed by that model too, with static permittivities, and its cell is lined up with the clean stack at the far atoms. Each binding energy is calculated as a difference from the same line in a gas. A shift uses no measured value. The valence edge of amorphous InGaZnO₄ is its bulk's, at the layer's middle in the clean stack, in each functional's own bands, and a crystal's includes spin–orbit coupling. Its distance from this cell's last filled level is our DFT code's, with r²SCAN's for PBEsol. A measurement from the Fermi level is higher by that level's height over the edge. Against measurements, this study's HSE06 values (r²SCAN's at metals) were off on average by 0.32 eV (28.4%) in 55 shifts of atoms at interfaces or defects (with the right sign in 50 of the 51 of 0.3 eV or more), 0.33 eV (12.1%) in 16 shifts between layers (with the right sign in 16 of the 16 of 0.3 eV or more) and 0.42 eV (42% of a typical shift of 1 eV) in 38 lines counted from another element's or from a metal's Fermi level. Our marks are 25% with nine right signs in ten for each of the first two groups, and 0.5 eV for the third. By those, the first misses. Without GeO₂'s values, whose miss led us to change Ge's PAW file, the first group was 0.29 eV (26.6%) off, and the first misses. 49 more measured values have no calculated one. A measured peak's assignment to a bonding is itself often inferred, and some were measured on another shell, as Ga's and Ge's 3d. As a test of the frozen core, HSE06's shifts between gas molecules were set against all-electron ΔSCF in PySCF: Hf 4f was, on average over 3 shifts, 0.29 eV (21%) too large. Each value is one atom's, in one small model, and atoms of one bonding differ by a few tenths of an eV in a glass. The core is frozen but for the hole."], "members": [{"member": "a vacancy of O (built at O208), 3.3 Å into the amorphous HfO₂ from interface 2: Hf176, 2.5 Å from the defect's centre, with bonds to six O", "HSE06": 0.37, "r²SCAN": 0.32, "PBEsol": 0.29}, {"member": "a vacancy of O (built at O244), 1.9 Å into the amorphous HfO₂ from interface 2: Hf169, 1.8 Å from the defect's centre, with bonds to eight O", "note": "With the defect in charge +2, the defect has rebonded, and left the site at which it was built; O183 lies 2.2 Å from its own site in the clean stack; O183 has moved onto the site of O244; 14 bonds beyond the defect's own atoms have formed or broken, so the changes include a rearrangement of the stack."}, {"member": "a vacancy of O (built at O107), 0.9 Å into the amorphous InGaZnO₄ from interface 2: Hf152, 2.3 Å from the defect's centre, with bonds to six O", "note": "With the defect in charge +2, 5 bonds beyond the defect's own atoms have formed or broken, so the changes include a rearrangement of the stack.", "HSE06": 0.53, "r²SCAN": 0.49, "PBEsol": 0.44}]}, {"quantity": "the change that the defect makes in an atom's O 1s binding energy, in eV, with the defect in charge +2", "methods_and_checks": ["XPS binding energies by ΔSCF in VASP 6.6.1, with plane waves to 420 eV and PAW potentials, in the screened hybrid HSE06, the meta-GGA r²SCAN and the GGA PBEsol, each self-consistent. A binding energy is the total energy with one core electron taken from one atom, less the ground state's, with the atoms held. The valence electrons relax about the hole. The hole is spherical and has no spin, and the other core electrons are frozen, so there are no multiplets, spin–orbit splittings, satellites or widths. The structures were relaxed beforehand in our DFT code's HSE06. The runs have the one k-point (¼, ¼, ¼). The electron leaves the cell, and the hole's periodic images are removed by this study's own solution of Komsa and Pasquarello's model, with the layers' calculated optical permittivities. That leaves a lone hole at its nearest interface, with the thick layer on each side going on for ever, and with any layer of under 8.5 Å between them as it is. No layer has free carriers. The defect has the lowest form that a search found near its site, from starts that were built by rule or proposed by learned potentials. It's named as it was built, and its bonds show what it became. Only a few of the added and near atoms have a hole. Most near ones were picked for a bond to an added atom or for the largest change of their potential in our DFT code, so they aren't typical. Each charge has the spin that a search for lower electronic states found in our DFT code, and keeps it with the hole. Of the charges that stayed at the defect, those given are up to three that HSE06 has lowest as the Fermi level crosses the upper half of the gap of amorphous InGaZnO₄, with the one at its top, and the neutral one of a bare O vacancy. None under −4 was tried, and those over +4 only for some impurities and added protons. The defect's own images are removed by that model too, with static permittivities, and its cell is lined up with the clean stack at the far atoms. Each binding energy is calculated as a difference from the same line in a gas, and put on an absolute scale by the measured O 1s at 539.9 eV in H₂O (as given in Huang, J. Chem. Theory Comput., 20, 7990, 2024). A shift uses no measured value. The valence edge of amorphous InGaZnO₄ is its bulk's, at the layer's middle in the clean stack, in each functional's own bands, and a crystal's includes spin–orbit coupling. Its distance from this cell's last filled level is our DFT code's, with r²SCAN's for PBEsol. A measurement from the Fermi level is higher by that level's height over the edge. Against measurements, this study's HSE06 values (r²SCAN's at metals) were off on average by 0.32 eV (28.4%) in 55 shifts of atoms at interfaces or defects (with the right sign in 50 of the 51 of 0.3 eV or more), 0.33 eV (12.1%) in 16 shifts between layers (with the right sign in 16 of the 16 of 0.3 eV or more) and 0.42 eV (42% of a typical shift of 1 eV) in 38 lines counted from another element's or from a metal's Fermi level. Our marks are 25% with nine right signs in ten for each of the first two groups, and 0.5 eV for the third. By those, the first misses. Without GeO₂'s values, whose miss led us to change Ge's PAW file, the first group was 0.29 eV (26.6%) off, and the first misses. 49 more measured values have no calculated one. A measured peak's assignment to a bonding is itself often inferred, and some were measured on another shell, as Ga's and Ge's 3d. Of the shifts in the first two groups, O's 12 were 0.50 eV (32.1%) off. As a test of the frozen core, HSE06's shifts between gas molecules were set against all-electron ΔSCF in PySCF: O 1s was, on average over 15 shifts, 0.02 eV (1%) off. Each value is one atom's, in one small model, and atoms of one bonding differ by a few tenths of an eV in a glass. The core is frozen but for the hole."], "members": [{"member": "a vacancy of O (built at O208), 3.3 Å into the amorphous HfO₂ from interface 2: O244, 2.4 Å from the defect's centre, with bonds to three Hf", "HSE06": 0.62, "PBEsol": 0.5}, {"member": "a vacancy of O (built at O208), 3.3 Å into the amorphous HfO₂ from interface 2: O94, 2.2 Å from the defect's centre, with bonds to three Hf and one Zn", "r²SCAN": 0.53, "PBEsol": 0.44}, {"member": "a vacancy of O (built at O244), 1.9 Å into the amorphous HfO₂ from interface 2: O183, 0.5 Å from the defect's centre, with bonds to three Hf", "note": "With the defect in charge +2, the defect has rebonded, and left the site at which it was built; O183 lies 2.2 Å from its own site in the clean stack; O183 has moved onto the site of O244; 14 bonds beyond the defect's own atoms have formed or broken, so the changes include a rearrangement of the stack."}, {"member": "a vacancy of O (built at O244), 1.9 Å into the amorphous HfO₂ from interface 2: O208, 2.7 Å from the defect's centre, with bonds to four Hf", "note": "With the defect in charge +2, the defect has rebonded, and left the site at which it was built; O183 lies 2.2 Å from its own site in the clean stack; O183 has moved onto the site of O244; 14 bonds beyond the defect's own atoms have formed or broken, so the changes include a rearrangement of the stack."}, {"member": "a vacancy of O (built at O107), 0.9 Å into the amorphous InGaZnO₄ from interface 2: O206, 4.4 Å from the defect's centre, with bonds to two Ga and two In", "note": "With the defect in charge +2, 5 bonds beyond the defect's own atoms have formed or broken, so the changes include a rearrangement of the stack.", "HSE06": 1.14, "r²SCAN": 1.09, "PBEsol": 1.0}, {"member": "a vacancy of O (built at O107), 0.9 Å into the amorphous InGaZnO₄ from interface 2: O233, 2.2 Å from the defect's centre, with bonds to one Ga, one Hf and one In", "note": "With the defect in charge +2, 5 bonds beyond the defect's own atoms have formed or broken, so the changes include a rearrangement of the stack.", "r²SCAN": 0.34, "PBEsol": 0.29}, {"member": "a vacancy of O (built at O220), 5.2 Å into the amorphous InGaZnO₄ from interface 2: O240, 2.2 Å from the defect's centre, with bonds to three In", "note": "With the defect in charge +2, Ga4 lies 1.8 Å from its own site in the clean stack; 15 bonds beyond the defect's own atoms have formed or broken, so the changes include a rearrangement of the stack."}, {"member": "a vacancy of O (built at O220), 5.2 Å into the amorphous InGaZnO₄ from interface 2: O69, 2.8 Å from the defect's centre, with bonds to two In and one Ga", "note": "With the defect in charge +2, Ga4 lies 1.8 Å from its own site in the clean stack; 15 bonds beyond the defect's own atoms have formed or broken, so the changes include a rearrangement of the stack."}, {"member": "a vacancy of O (built at O253), 6.5 Å into the amorphous InGaZnO₄ from interface 2: O112, 3.0 Å from the defect's centre, with bonds to three Ga", "r²SCAN": 0.32, "PBEsol": 0.28}, {"member": "a vacancy of O (built at O253), 6.5 Å into the amorphous InGaZnO₄ from interface 2: O196, 4.5 Å from the defect's centre, with bonds to two Ga and one In", "r²SCAN": 0.59, "PBEsol": 0.53}]}, {"quantity": "the change that the defect makes in an atom's Hf 4f binding energy, in eV, with the defect in charge 0", "methods_and_checks": ["XPS binding energies by ΔSCF in VASP 6.6.1, with plane waves to 420 eV and PAW potentials, in the screened hybrid HSE06, the meta-GGA r²SCAN and the GGA PBEsol, each self-consistent. A binding energy is the total energy with one core electron taken from one atom, less the ground state's, with the atoms held. The valence electrons relax about the hole. The hole is spherical and has no spin, and the other core electrons are frozen, so there are no multiplets, spin–orbit splittings, satellites or widths. The structures were relaxed beforehand in our DFT code's HSE06. The runs have the one k-point (¼, ¼, ¼). The electron leaves the cell, and the hole's periodic images are removed by this study's own solution of Komsa and Pasquarello's model, with the layers' calculated optical permittivities. That leaves a lone hole at its nearest interface, with the thick layer on each side going on for ever, and with any layer of under 8.5 Å between them as it is. No layer has free carriers. The defect has the lowest form that a search found near its site, from starts that were built by rule or proposed by learned potentials. It's named as it was built, and its bonds show what it became. Only a few of the added and near atoms have a hole. Most near ones were picked for a bond to an added atom or for the largest change of their potential in our DFT code, so they aren't typical. Each charge has the spin that a search for lower electronic states found in our DFT code, and keeps it with the hole. Of the charges that stayed at the defect, those given are up to three that HSE06 has lowest as the Fermi level crosses the upper half of the gap of amorphous InGaZnO₄, with the one at its top, and the neutral one of a bare O vacancy. None under −4 was tried, and those over +4 only for some impurities and added protons. The defect's own images are removed by that model too, with static permittivities, and its cell is lined up with the clean stack at the far atoms. Each binding energy is calculated as a difference from the same line in a gas. A shift uses no measured value. The valence edge of amorphous InGaZnO₄ is its bulk's, at the layer's middle in the clean stack, in each functional's own bands, and a crystal's includes spin–orbit coupling. Its distance from this cell's last filled level is our DFT code's, with r²SCAN's for PBEsol. A measurement from the Fermi level is higher by that level's height over the edge. Against measurements, this study's HSE06 values (r²SCAN's at metals) were off on average by 0.32 eV (28.4%) in 55 shifts of atoms at interfaces or defects (with the right sign in 50 of the 51 of 0.3 eV or more), 0.33 eV (12.1%) in 16 shifts between layers (with the right sign in 16 of the 16 of 0.3 eV or more) and 0.42 eV (42% of a typical shift of 1 eV) in 38 lines counted from another element's or from a metal's Fermi level. Our marks are 25% with nine right signs in ten for each of the first two groups, and 0.5 eV for the third. By those, the first misses. Without GeO₂'s values, whose miss led us to change Ge's PAW file, the first group was 0.29 eV (26.6%) off, and the first misses. 49 more measured values have no calculated one. A measured peak's assignment to a bonding is itself often inferred, and some were measured on another shell, as Ga's and Ge's 3d. As a test of the frozen core, HSE06's shifts between gas molecules were set against all-electron ΔSCF in PySCF: Hf 4f was, on average over 3 shifts, 0.29 eV (21%) too large. Each value is one atom's, in one small model, and atoms of one bonding differ by a few tenths of an eV in a glass. The core is frozen but for the hole."], "members": [{"member": "a vacancy of O (built at O244), 1.9 Å into the amorphous HfO₂ from interface 2: Hf169, 2.3 Å from the defect's centre, with bonds to six O", "note": "With the defect in charge 0, the carrier's largest share is on In31, to which the missing atom wasn't bonded; O208 lies 1.6 Å from its own site in the clean stack; 9 bonds beyond the defect's own atoms have formed or broken, so the changes include a rearrangement of the stack.", "r²SCAN": -0.2}, {"member": "a vacancy of O (built at O107), 0.9 Å into the amorphous InGaZnO₄ from interface 2: Hf152, 2.3 Å from the defect's centre, with bonds to six O", "HSE06": -0.24, "PBEsol": -0.18}]}, {"quantity": "the change that the defect makes in an atom's In 3d binding energy, in eV, with the defect in charge 0", "methods_and_checks": ["XPS binding energies by ΔSCF in VASP 6.6.1, with plane waves to 420 eV and PAW potentials, in the screened hybrid HSE06, the meta-GGA r²SCAN and the GGA PBEsol, each self-consistent. A binding energy is the total energy with one core electron taken from one atom, less the ground state's, with the atoms held. The valence electrons relax about the hole. The hole is spherical and has no spin, and the other core electrons are frozen, so there are no multiplets, spin–orbit splittings, satellites or widths. The structures were relaxed beforehand in our DFT code's HSE06. The runs have the one k-point (¼, ¼, ¼). The electron leaves the cell, and the hole's periodic images are removed by this study's own solution of Komsa and Pasquarello's model, with the layers' calculated optical permittivities. That leaves a lone hole at its nearest interface, with the thick layer on each side going on for ever, and with any layer of under 8.5 Å between them as it is. No layer has free carriers. The defect has the lowest form that a search found near its site, from starts that were built by rule or proposed by learned potentials. It's named as it was built, and its bonds show what it became. Only a few of the added and near atoms have a hole. Most near ones were picked for a bond to an added atom or for the largest change of their potential in our DFT code, so they aren't typical. Each charge has the spin that a search for lower electronic states found in our DFT code, and keeps it with the hole. Of the charges that stayed at the defect, those given are up to three that HSE06 has lowest as the Fermi level crosses the upper half of the gap of amorphous InGaZnO₄, with the one at its top, and the neutral one of a bare O vacancy. None under −4 was tried, and those over +4 only for some impurities and added protons. The defect's own images are removed by that model too, with static permittivities, and its cell is lined up with the clean stack at the far atoms. Each binding energy is calculated as a difference from the same line in a gas. A shift uses no measured value. The valence edge of amorphous InGaZnO₄ is its bulk's, at the layer's middle in the clean stack, in each functional's own bands, and a crystal's includes spin–orbit coupling. Its distance from this cell's last filled level is our DFT code's, with r²SCAN's for PBEsol. A measurement from the Fermi level is higher by that level's height over the edge. Against measurements, this study's HSE06 values (r²SCAN's at metals) were off on average by 0.32 eV (28.4%) in 55 shifts of atoms at interfaces or defects (with the right sign in 50 of the 51 of 0.3 eV or more), 0.33 eV (12.1%) in 16 shifts between layers (with the right sign in 16 of the 16 of 0.3 eV or more) and 0.42 eV (42% of a typical shift of 1 eV) in 38 lines counted from another element's or from a metal's Fermi level. Our marks are 25% with nine right signs in ten for each of the first two groups, and 0.5 eV for the third. By those, the first misses. Without GeO₂'s values, whose miss led us to change Ge's PAW file, the first group was 0.29 eV (26.6%) off, and the first misses. 49 more measured values have no calculated one. A measured peak's assignment to a bonding is itself often inferred, and some were measured on another shell, as Ga's and Ge's 3d. Of the shifts in the first two groups, In's 2 were 0.20 eV (41%) off, too small. As a test of the frozen core, HSE06's shifts between gas molecules were set against all-electron ΔSCF in PySCF: In 3d was, in one shift, within 0.01 eV (1%). Each value is one atom's, in one small model, and atoms of one bonding differ by a few tenths of an eV in a glass. The core is frozen but for the hole."], "members": [{"member": "a vacancy of O (built at O244), 1.9 Å into the amorphous HfO₂ from interface 2: In31, 2.8 Å from the defect's centre, with bonds to three O", "note": "With the defect in charge 0, the carrier's largest share is on In31, to which the missing atom wasn't bonded; O208 lies 1.6 Å from its own site in the clean stack; 9 bonds beyond the defect's own atoms have formed or broken, so the changes include a rearrangement of the stack."}, {"member": "a vacancy of O (built at O220), 5.2 Å into the amorphous InGaZnO₄ from interface 2: In37, 2.6 Å from the defect's centre, with bonds to five O", "HSE06": 0.25, "r²SCAN": 0.24, "PBEsol": 0.23}, {"member": "a vacancy of O (built at O253), 6.5 Å into the amorphous InGaZnO₄ from interface 2: In24, 1.9 Å from the defect's centre, with bonds to five O and one Ga", "HSE06": 0.04, "r²SCAN": 0.06, "PBEsol": 0.04}]}, {"quantity": "the change that the defect makes in an atom's In 3d binding energy, in eV, with the defect in charge +2", "methods_and_checks": ["XPS binding energies by ΔSCF in VASP 6.6.1, with plane waves to 420 eV and PAW potentials, in the screened hybrid HSE06, the meta-GGA r²SCAN and the GGA PBEsol, each self-consistent. A binding energy is the total energy with one core electron taken from one atom, less the ground state's, with the atoms held. The valence electrons relax about the hole. The hole is spherical and has no spin, and the other core electrons are frozen, so there are no multiplets, spin–orbit splittings, satellites or widths. The structures were relaxed beforehand in our DFT code's HSE06. The runs have the one k-point (¼, ¼, ¼). The electron leaves the cell, and the hole's periodic images are removed by this study's own solution of Komsa and Pasquarello's model, with the layers' calculated optical permittivities. That leaves a lone hole at its nearest interface, with the thick layer on each side going on for ever, and with any layer of under 8.5 Å between them as it is. No layer has free carriers. The defect has the lowest form that a search found near its site, from starts that were built by rule or proposed by learned potentials. It's named as it was built, and its bonds show what it became. Only a few of the added and near atoms have a hole. Most near ones were picked for a bond to an added atom or for the largest change of their potential in our DFT code, so they aren't typical. Each charge has the spin that a search for lower electronic states found in our DFT code, and keeps it with the hole. Of the charges that stayed at the defect, those given are up to three that HSE06 has lowest as the Fermi level crosses the upper half of the gap of amorphous InGaZnO₄, with the one at its top, and the neutral one of a bare O vacancy. None under −4 was tried, and those over +4 only for some impurities and added protons. The defect's own images are removed by that model too, with static permittivities, and its cell is lined up with the clean stack at the far atoms. Each binding energy is calculated as a difference from the same line in a gas. A shift uses no measured value. The valence edge of amorphous InGaZnO₄ is its bulk's, at the layer's middle in the clean stack, in each functional's own bands, and a crystal's includes spin–orbit coupling. Its distance from this cell's last filled level is our DFT code's, with r²SCAN's for PBEsol. A measurement from the Fermi level is higher by that level's height over the edge. Against measurements, this study's HSE06 values (r²SCAN's at metals) were off on average by 0.32 eV (28.4%) in 55 shifts of atoms at interfaces or defects (with the right sign in 50 of the 51 of 0.3 eV or more), 0.33 eV (12.1%) in 16 shifts between layers (with the right sign in 16 of the 16 of 0.3 eV or more) and 0.42 eV (42% of a typical shift of 1 eV) in 38 lines counted from another element's or from a metal's Fermi level. Our marks are 25% with nine right signs in ten for each of the first two groups, and 0.5 eV for the third. By those, the first misses. Without GeO₂'s values, whose miss led us to change Ge's PAW file, the first group was 0.29 eV (26.6%) off, and the first misses. 49 more measured values have no calculated one. A measured peak's assignment to a bonding is itself often inferred, and some were measured on another shell, as Ga's and Ge's 3d. Of the shifts in the first two groups, In's 2 were 0.20 eV (41%) off, too small. As a test of the frozen core, HSE06's shifts between gas molecules were set against all-electron ΔSCF in PySCF: In 3d was, in one shift, within 0.01 eV (1%). Each value is one atom's, in one small model, and atoms of one bonding differ by a few tenths of an eV in a glass. The core is frozen but for the hole."], "members": [{"member": "a vacancy of O (built at O244), 1.9 Å into the amorphous HfO₂ from interface 2: In31, 3.2 Å from the defect's centre, with bonds to five O", "note": "With the defect in charge +2, the defect has rebonded, and left the site at which it was built; O183 lies 2.2 Å from its own site in the clean stack; O183 has moved onto the site of O244; 14 bonds beyond the defect's own atoms have formed or broken, so the changes include a rearrangement of the stack.", "PBEsol": 0.2}, {"member": "a vacancy of O (built at O220), 5.2 Å into the amorphous InGaZnO₄ from interface 2: In37, 2.6 Å from the defect's centre, with bonds to five O", "note": "With the defect in charge +2, Ga4 lies 1.8 Å from its own site in the clean stack; 15 bonds beyond the defect's own atoms have formed or broken, so the changes include a rearrangement of the stack."}, {"member": "a vacancy of O (built at O253), 6.5 Å into the amorphous InGaZnO₄ from interface 2: In24, 2.6 Å from the defect's centre, with bonds to five O", "r²SCAN": 0.79, "PBEsol": 0.73}]}, {"quantity": "the change that the defect makes in an atom's O 1s binding energy, in eV, with the defect in charge 0", "methods_and_checks": ["XPS binding energies by ΔSCF in VASP 6.6.1, with plane waves to 420 eV and PAW potentials, in the screened hybrid HSE06, the meta-GGA r²SCAN and the GGA PBEsol, each self-consistent. A binding energy is the total energy with one core electron taken from one atom, less the ground state's, with the atoms held. The valence electrons relax about the hole. The hole is spherical and has no spin, and the other core electrons are frozen, so there are no multiplets, spin–orbit splittings, satellites or widths. The structures were relaxed beforehand in our DFT code's HSE06. The runs have the one k-point (¼, ¼, ¼). The electron leaves the cell, and the hole's periodic images are removed by this study's own solution of Komsa and Pasquarello's model, with the layers' calculated optical permittivities. That leaves a lone hole at its nearest interface, with the thick layer on each side going on for ever, and with any layer of under 8.5 Å between them as it is. No layer has free carriers. The defect has the lowest form that a search found near its site, from starts that were built by rule or proposed by learned potentials. It's named as it was built, and its bonds show what it became. Only a few of the added and near atoms have a hole. Most near ones were picked for a bond to an added atom or for the largest change of their potential in our DFT code, so they aren't typical. Each charge has the spin that a search for lower electronic states found in our DFT code, and keeps it with the hole. Of the charges that stayed at the defect, those given are up to three that HSE06 has lowest as the Fermi level crosses the upper half of the gap of amorphous InGaZnO₄, with the one at its top, and the neutral one of a bare O vacancy. None under −4 was tried, and those over +4 only for some impurities and added protons. The defect's own images are removed by that model too, with static permittivities, and its cell is lined up with the clean stack at the far atoms. Each binding energy is calculated as a difference from the same line in a gas, and put on an absolute scale by the measured O 1s at 539.9 eV in H₂O (as given in Huang, J. Chem. Theory Comput., 20, 7990, 2024). A shift uses no measured value. The valence edge of amorphous InGaZnO₄ is its bulk's, at the layer's middle in the clean stack, in each functional's own bands, and a crystal's includes spin–orbit coupling. Its distance from this cell's last filled level is our DFT code's, with r²SCAN's for PBEsol. A measurement from the Fermi level is higher by that level's height over the edge. Against measurements, this study's HSE06 values (r²SCAN's at metals) were off on average by 0.32 eV (28.4%) in 55 shifts of atoms at interfaces or defects (with the right sign in 50 of the 51 of 0.3 eV or more), 0.33 eV (12.1%) in 16 shifts between layers (with the right sign in 16 of the 16 of 0.3 eV or more) and 0.42 eV (42% of a typical shift of 1 eV) in 38 lines counted from another element's or from a metal's Fermi level. Our marks are 25% with nine right signs in ten for each of the first two groups, and 0.5 eV for the third. By those, the first misses. Without GeO₂'s values, whose miss led us to change Ge's PAW file, the first group was 0.29 eV (26.6%) off, and the first misses. 49 more measured values have no calculated one. A measured peak's assignment to a bonding is itself often inferred, and some were measured on another shell, as Ga's and Ge's 3d. Of the shifts in the first two groups, O's 12 were 0.50 eV (32.1%) off. As a test of the frozen core, HSE06's shifts between gas molecules were set against all-electron ΔSCF in PySCF: O 1s was, on average over 15 shifts, 0.02 eV (1%) off. Each value is one atom's, in one small model, and atoms of one bonding differ by a few tenths of an eV in a glass. The core is frozen but for the hole."], "members": [{"member": "a vacancy of O (built at O244), 1.9 Å into the amorphous HfO₂ from interface 2: O183, 2.5 Å from the defect's centre, with bonds to three Hf", "note": "With the defect in charge 0, the carrier's largest share is on In31, to which the missing atom wasn't bonded; O208 lies 1.6 Å from its own site in the clean stack; 9 bonds beyond the defect's own atoms have formed or broken, so the changes include a rearrangement of the stack.", "HSE06": 0.4, "r²SCAN": 0.4}, {"member": "a vacancy of O (built at O244), 1.9 Å into the amorphous HfO₂ from interface 2: O208, 1.0 Å from the defect's centre, with bonds to two Hf", "note": "With the defect in charge 0, the carrier's largest share is on In31, to which the missing atom wasn't bonded; O208 lies 1.6 Å from its own site in the clean stack; 9 bonds beyond the defect's own atoms have formed or broken, so the changes include a rearrangement of the stack."}, {"member": "a vacancy of O (built at O107), 0.9 Å into the amorphous InGaZnO₄ from interface 2: O206, 4.6 Å from the defect's centre, with bonds to two In and one Ga", "HSE06": 0.13, "r²SCAN": 0.12, "PBEsol": 0.11}, {"member": "a vacancy of O (built at O107), 0.9 Å into the amorphous InGaZnO₄ from interface 2: O233, 2.2 Å from the defect's centre, with bonds to one Ga, one Hf and one In", "HSE06": -0.4, "PBEsol": -0.3}, {"member": "a vacancy of O (built at O220), 5.2 Å into the amorphous InGaZnO₄ from interface 2: O240, 2.6 Å from the defect's centre, with bonds to three In", "HSE06": -0.12, "r²SCAN": -0.12, "PBEsol": -0.11}, {"member": "a vacancy of O (built at O220), 5.2 Å into the amorphous InGaZnO₄ from interface 2: O69, 3.2 Å from the defect's centre, with bonds to two In and one Zn", "HSE06": -0.32, "r²SCAN": -0.3, "PBEsol": -0.26}, {"member": "a vacancy of O (built at O253), 6.5 Å into the amorphous InGaZnO₄ from interface 2: O112, 2.9 Å from the defect's centre, with bonds to three Ga", "HSE06": -0.4, "PBEsol": -0.37}, {"member": "a vacancy of O (built at O253), 6.5 Å into the amorphous InGaZnO₄ from interface 2: O196, 5.5 Å from the defect's centre, with bonds to two In and one Ga", "HSE06": -0.1, "r²SCAN": -0.09, "PBEsol": -0.09}]}, {"quantity": "the change that the defect makes in an atom's Ga 2p binding energy, in eV, with the defect in charge 0", "methods_and_checks": ["XPS binding energies by ΔSCF in VASP 6.6.1, with plane waves to 420 eV and PAW potentials, in the screened hybrid HSE06, the meta-GGA r²SCAN and the GGA PBEsol, each self-consistent. A binding energy is the total energy with one core electron taken from one atom, less the ground state's, with the atoms held. The valence electrons relax about the hole. The hole is spherical and has no spin, and the other core electrons are frozen, so there are no multiplets, spin–orbit splittings, satellites or widths. The structures were relaxed beforehand in our DFT code's HSE06. The runs have the one k-point (¼, ¼, ¼). The electron leaves the cell, and the hole's periodic images are removed by this study's own solution of Komsa and Pasquarello's model, with the layers' calculated optical permittivities. That leaves a lone hole at its nearest interface, with the thick layer on each side going on for ever, and with any layer of under 8.5 Å between them as it is. No layer has free carriers. The defect has the lowest form that a search found near its site, from starts that were built by rule or proposed by learned potentials. It's named as it was built, and its bonds show what it became. Only a few of the added and near atoms have a hole. Most near ones were picked for a bond to an added atom or for the largest change of their potential in our DFT code, so they aren't typical. Each charge has the spin that a search for lower electronic states found in our DFT code, and keeps it with the hole. Of the charges that stayed at the defect, those given are up to three that HSE06 has lowest as the Fermi level crosses the upper half of the gap of amorphous InGaZnO₄, with the one at its top, and the neutral one of a bare O vacancy. None under −4 was tried, and those over +4 only for some impurities and added protons. The defect's own images are removed by that model too, with static permittivities, and its cell is lined up with the clean stack at the far atoms. Each binding energy is calculated as a difference from the same line in a gas. A shift uses no measured value. The valence edge of amorphous InGaZnO₄ is its bulk's, at the layer's middle in the clean stack, in each functional's own bands, and a crystal's includes spin–orbit coupling. Its distance from this cell's last filled level is our DFT code's, with r²SCAN's for PBEsol. A measurement from the Fermi level is higher by that level's height over the edge. Against measurements, this study's HSE06 values (r²SCAN's at metals) were off on average by 0.32 eV (28.4%) in 55 shifts of atoms at interfaces or defects (with the right sign in 50 of the 51 of 0.3 eV or more), 0.33 eV (12.1%) in 16 shifts between layers (with the right sign in 16 of the 16 of 0.3 eV or more) and 0.42 eV (42% of a typical shift of 1 eV) in 38 lines counted from another element's or from a metal's Fermi level. Our marks are 25% with nine right signs in ten for each of the first two groups, and 0.5 eV for the third. By those, the first misses. Without GeO₂'s values, whose miss led us to change Ge's PAW file, the first group was 0.29 eV (26.6%) off, and the first misses. 49 more measured values have no calculated one. A measured peak's assignment to a bonding is itself often inferred, and some were measured on another shell, as Ga's and Ge's 3d. Of the shifts in the first two groups, Ga's 6 were 0.39 eV (55%) off, too small. As a test of the frozen core, HSE06's shifts between gas molecules were set against all-electron ΔSCF in PySCF: Ga 2p was, on average over 2 shifts, 0.08 eV (5%) too large. Each value is one atom's, in one small model, and atoms of one bonding differ by a few tenths of an eV in a glass. The core is frozen but for the hole."], "members": [{"member": "a vacancy of O (built at O107), 0.9 Å into the amorphous InGaZnO₄ from interface 2: Ga13, 1.5 Å from the defect's centre, with bonds to four O", "HSE06": -0.5, "r²SCAN": -0.46, "PBEsol": -0.34}, {"member": "a vacancy of O (built at O220), 5.2 Å into the amorphous InGaZnO₄ from interface 2: Ga4, 1.7 Å from the defect's centre, with bonds to three O and one In", "HSE06": -0.5, "PBEsol": -0.37}, {"member": "a vacancy of O (built at O253), 6.5 Å into the amorphous InGaZnO₄ from interface 2: Ga8, 1.6 Å from the defect's centre, with bonds to three O and one In", "r²SCAN": -0.51, "PBEsol": -0.44}]}, {"quantity": "the change that the defect makes in an atom's Ga 2p binding energy, in eV, with the defect in charge +2", "methods_and_checks": ["XPS binding energies by ΔSCF in VASP 6.6.1, with plane waves to 420 eV and PAW potentials, in the screened hybrid HSE06, the meta-GGA r²SCAN and the GGA PBEsol, each self-consistent. A binding energy is the total energy with one core electron taken from one atom, less the ground state's, with the atoms held. The valence electrons relax about the hole. The hole is spherical and has no spin, and the other core electrons are frozen, so there are no multiplets, spin–orbit splittings, satellites or widths. The structures were relaxed beforehand in our DFT code's HSE06. The runs have the one k-point (¼, ¼, ¼). The electron leaves the cell, and the hole's periodic images are removed by this study's own solution of Komsa and Pasquarello's model, with the layers' calculated optical permittivities. That leaves a lone hole at its nearest interface, with the thick layer on each side going on for ever, and with any layer of under 8.5 Å between them as it is. No layer has free carriers. The defect has the lowest form that a search found near its site, from starts that were built by rule or proposed by learned potentials. It's named as it was built, and its bonds show what it became. Only a few of the added and near atoms have a hole. Most near ones were picked for a bond to an added atom or for the largest change of their potential in our DFT code, so they aren't typical. Each charge has the spin that a search for lower electronic states found in our DFT code, and keeps it with the hole. Of the charges that stayed at the defect, those given are up to three that HSE06 has lowest as the Fermi level crosses the upper half of the gap of amorphous InGaZnO₄, with the one at its top, and the neutral one of a bare O vacancy. None under −4 was tried, and those over +4 only for some impurities and added protons. The defect's own images are removed by that model too, with static permittivities, and its cell is lined up with the clean stack at the far atoms. Each binding energy is calculated as a difference from the same line in a gas. A shift uses no measured value. The valence edge of amorphous InGaZnO₄ is its bulk's, at the layer's middle in the clean stack, in each functional's own bands, and a crystal's includes spin–orbit coupling. Its distance from this cell's last filled level is our DFT code's, with r²SCAN's for PBEsol. A measurement from the Fermi level is higher by that level's height over the edge. Against measurements, this study's HSE06 values (r²SCAN's at metals) were off on average by 0.32 eV (28.4%) in 55 shifts of atoms at interfaces or defects (with the right sign in 50 of the 51 of 0.3 eV or more), 0.33 eV (12.1%) in 16 shifts between layers (with the right sign in 16 of the 16 of 0.3 eV or more) and 0.42 eV (42% of a typical shift of 1 eV) in 38 lines counted from another element's or from a metal's Fermi level. Our marks are 25% with nine right signs in ten for each of the first two groups, and 0.5 eV for the third. By those, the first misses. Without GeO₂'s values, whose miss led us to change Ge's PAW file, the first group was 0.29 eV (26.6%) off, and the first misses. 49 more measured values have no calculated one. A measured peak's assignment to a bonding is itself often inferred, and some were measured on another shell, as Ga's and Ge's 3d. Of the shifts in the first two groups, Ga's 6 were 0.39 eV (55%) off, too small. As a test of the frozen core, HSE06's shifts between gas molecules were set against all-electron ΔSCF in PySCF: Ga 2p was, on average over 2 shifts, 0.08 eV (5%) too large. Each value is one atom's, in one small model, and atoms of one bonding differ by a few tenths of an eV in a glass. The core is frozen but for the hole."], "members": [{"member": "a vacancy of O (built at O107), 0.9 Å into the amorphous InGaZnO₄ from interface 2: Ga13, 2.4 Å from the defect's centre, with bonds to five O", "note": "With the defect in charge +2, 5 bonds beyond the defect's own atoms have formed or broken, so the changes include a rearrangement of the stack.", "HSE06": 0.62, "PBEsol": 0.51}, {"member": "a vacancy of O (built at O220), 5.2 Å into the amorphous InGaZnO₄ from interface 2: Ga4, 2.9 Å from the defect's centre, with bonds to four O", "note": "With the defect in charge +2, Ga4 lies 1.8 Å from its own site in the clean stack; 15 bonds beyond the defect's own atoms have formed or broken, so the changes include a rearrangement of the stack."}, {"member": "a vacancy of O (built at O253), 6.5 Å into the amorphous InGaZnO₄ from interface 2: Ga8, 2.7 Å from the defect's centre, with bonds to four O", "HSE06": 0.62, "PBEsol": 0.49}]}]}